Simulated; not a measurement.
{"formula": "NH4I", "space_group": "P4/nmm", "property": "lattice thermal conductivity", "of": {"temperature_K": 600}, "method": {"name": "the phonons' Boltzmann equation with three-phonon, four-phonon and isotope scattering, and wave-like tunnelling between branches, on forces from r²SCAN+rVV10", "program": "The DFT code, phono3py 4.13 and FourPhonon 1.3, with our own scripts for the force constants", "known_error": "In our tests near 300 K, some in PBEsol, crystals that were too anharmonic for this method or had imaginary modes came out at 0.3 to 4 times the measured value."}, "notes": ["The crystal is taken as perfectly ordered, and any mixing of its elements on one kind of site, as in a solid solution, would usually lower the conductivity, and greatly if their masses differ widely.", "Wavevectors q are in the reciprocal axes of the conventional cell.", "The values leave out spin–orbit coupling.", "The remaining notes are on the crystal's structure and ground state.", "In a crystal of molecules, the gap in r²SCAN+rVV10 was typically 35 to 45% narrower than by G₀W₀ in our tests.", "With spin–orbit coupling a gap in r²SCAN+rVV10 is usually too narrow, so it needn't be nearer the real one than the gap without."], "caution": "Some of these results are doubtful; see the notes after them.", "values": {"conductivity_W_per_m_K": null}, "structure": {"origin_choice": 2, "cell": {"a": 6.068, "c": 4.316}, "sites": [["N", "2a", 0.75, 0.25, 0], ["H", "8i", 0.25, 0.6109, 0.1379], ["I", "2c", 0.25, 0.25, 0.4751]], "relaxed_in": "r²SCAN+rVV10", "starting_structure": "a calculated one from the Materials Project"}, "ground_state": {"method": "r²SCAN+rVV10", "program": "dft", "energy_above_hull_meV_per_atom": 0, "magnetic_order": "none"}, "notes_on_the_results": {"notes": ["The conductivity isn't settled, since the calculation gives its phonons a mean width of 46.6% of their frequencies, counting none as over 100%, which is too wide for the method, whose limit is 8%. That width may be the method's error, since the crystal has stiff bonds, with phonons up to 3290 cm⁻¹, and where such bonds swing, as in a molecular ion, this method can overstate four-phonon scattering. Without four-phonon scattering, whose calculated rates are unsure once they are so high, the mean width would be 3.3%. The fitted force constants give no imaginary phonon.", "Much of the heat would pass by tunnelling between modes, which this method overestimates in a crystal of weakly bound layers, chains or molecules. The solution itself came to 3.55 W/(m K), as a mean over directions. That and the figures below may be far off, and count as no values. In our tests, crystals that were too anharmonic mostly came out at 0.4 to 0.9 times their measured conductivities, but CuI at 4 times. The force constants were fitted to the forces in 76 randomly displaced supercells, with Born charges found by perturbation theory with r²SCAN.", "By direction, the solution came to 3.56 W/(m K) in the plane of a and b, and 3.52 along c. The lowest isn't settled, since much of it is tunnelling between modes, which this method overestimates across weakly bound layers or chains. The middle principal value, 3.56, may be too high, since 91% of it is tunnelling between modes, which this method overestimates across weakly bound chains or molecules.", "The heat capacity is 1.86 MJ/(m³ K). In displacements as large as classical thermal motion's, the cubic forces are 25% of the harmonic ones. The strongest bonds set that figure, which says little of a loosely held atom. Over all the modes, most of which carry little heat, the phonons' widths are on average 46.6% of their frequencies, and would be 3.3% without four-phonon scattering. Four-phonon collisions make 57% of the scattering of those that carry the heat.", "Half of the heat is carried by phonons below 40 cm⁻¹, and nine tenths below 72, in a spectrum that reaches 3290 and whose widest gap runs from 1706 to 3171. Half is carried by free paths of over 2.6 nm, in modes that hold 2.2% of the heat capacity. Half is carried by phonons that are faster than 1.4 km/s, and half by those that live longer than 1.9 ps. These medians follow whichever modes still carry the heat, so more scattering can raise them.", "By frequency, in steps of 20 cm⁻¹ from zero, the shares of the heat are 17, 33, 28, 16, 0, 0, 1 and 2%, with 4% above 160. By branch, counted from the lowest at each wavevector, the first 6 carry 18, 30, 21, 8, 11 and 5%, and the other 30 together 7%.", "These are the 8 modes with the largest shares of the heat on this mesh of 891 wavevectors, each with its number of equivalent wavevectors, its frequency, speed and lifetime, and their joint share: branch 2 at q = (1/9, 0, 0), ×4, 12 cm⁻¹, 2.0 km/s, 23 ps, 5.6%; branch 2 at q = (1/9, 0, 1/11), ×8, 19 cm⁻¹, 1.9 km/s, 6.4 ps, 2.7%; branch 3 at q = (1/9, 0, 0), ×4, 18 cm⁻¹, 2.8 km/s, 5.2 ps, 2.6%; branch 3 at q = (0, 0, 1/11), ×2, 20 cm⁻¹, 2.8 km/s, 7.4 ps, 2.2%; branch 3 at q = (1/9, 1/9, 0), ×4, 28 cm⁻¹, 2.9 km/s, 4.5 ps, 2.2%; branch 2 at q = (1/9, 1/9, 1/11), ×8, 22 cm⁻¹, 2.0 km/s, 5.1 ps, 2.0%; branch 3 at q = (1/9, 0, 1/11), ×8, 24 cm⁻¹, 2.5 km/s, 2.7 ps, 2.0%; branch 1 at q = (1/9, 0, 1/11), ×8, 17 cm⁻¹, 1.8 km/s, 4.6 ps, 1.8%. The modes nearest Γ also stand for the longer waves that the mesh misses, so their shares, and those of the lowest frequencies, depend on the mesh. The four-phonon rates are sampled at random, so the lifetime and share of a mode that is scattered mostly that way can be far off.", "It would be 28% higher without four-phonon scattering, the same with one isotope of each element, and the same by relaxation times, which treat every collision as resisting the flow. Tunnelling between modes gives 91% of it, or 3.2 W/(m K), which is left out of the shares of the heat above. In grains of 100 nm, whose walls scatter every phonon, it is 3.53 W/(m K), or 99% as much. That includes 3.2 W/(m K) of tunnelling, which was calculated again with the walls' scattering added to the modes' widths. Of the heat in those grains, tunnelling aside, half is carried below 41 cm⁻¹ and nine tenths below 72, and the lowest three branches carry 67%. Tunnelling isn't calculated again for the mean values without four-phonon scattering and with one isotope of each element, but is held at 3.2 W/(m K).", "By the fitted force constants, the lowest optical mode at Γ is 50 cm⁻¹, moving the atoms mostly along c, with 100% of its kinetic energy on I; and the lowest mode of the waves that double the cell, at X, is 36 cm⁻¹, moving the atoms mostly along c, with 93% of its kinetic energy on I. Under 40 cm⁻¹ the fit can be off by tens of cm⁻¹, and can hide a weak instability. A mode can be low because its atoms are heavy, so these shares needn't show which atom is held most loosely.", "At 600 K its phonons are strongly damped. Heat then also shifts their frequencies, which is left out, and can change the value by a third or more. The widths and the four-phonon share may be too high, and the conductivity too low, since the crystal has stiff bonds, with phonons up to 3290 cm⁻¹, and where such bonds swing, as in a molecular ion, this method can overstate four-phonon scattering. Hydrogen's zero-point motion is large, and its effect on the force constants is left out. In our test, r²SCAN gave LiH 1.5 times its measured conductivity, and NaH 3 times a pressed pellet's.", "A separate calculation of its harmonic spectrum, by frozen waves, found no imaginary mode at its own wavevectors."]}, "run_times": {"this_property": ["Drawing of randomly displaced supercells: 2 s on 4 vCPUs (AMD EPYC).", "r²SCAN+rVV10 single point, 22 runs: from 12 s (36 atoms, 6 k-points) to 16 s (48 atoms, 3 k-points) on 4 vCPUs (Intel Xeon), summing to 5.3 min.", "r²SCAN+rVV10 single point, 58 runs: from 3 s (48 atoms, 2×2×2 k-mesh) to 12 s (60 atoms, 2×2×2 k-mesh) on 16 vCPUs, summing to 5.1 min.", "r²SCAN DFPT permittivity and Born charges with their ground state (12 atoms, 54 k-points, further k-points of its own for the field's response): 27 s on 4 vCPUs (Intel Xeon).", "phono3py and FourPhonon, phonon Boltzmann transport with three-phonon scattering and randomly sampled four-phonon processes, after a fit of force constants to given forces (12 atoms, 891 three-phonon q-points): 3.8 min on 16 vCPUs (AMD EPYC).", "Together these used 2.7 vCPU-hours."]}}